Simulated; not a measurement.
{"formula": "Rb3Na2ZnF9", "space_group": "P-3m1", "property": "band gap", "method": {"name": "HSE06, without phonons or spin–orbit coupling", "program": "dft", "known_error": "In our tests HSE06 and r²SCAN disagreed on which magnets are half-metals, as on Co₂MnSi and Co₂FeSi, and we have no test of one spin's gap against measurement."}, "notes": ["HSE06 exaggerates a metal's splitting of the spins, and can make a half-metal of one that really has no such gap, or no moments.", "The calculation keeps the crystal's symmetry, so it could miss a gap that needs orbitals or charges to order, or atoms to pair.", "The remaining notes are on the crystal's structure and ground state.", "Without a U, r²SCAN can turn an insulating oxide or halide with moments into a metal.", "r²SCAN can give a metal moments that are too large, or that the real one lacks, and can choose the wrong order."], "caution": "The crystal's structure or ground state is in some doubt; see the notes after the results.", "values": {"band_gap_eV": 0.0, "gap_of_one_spin_eV": 9.32}, "structure": {"cell": {"a": 5.954, "c": 7.513}, "sites": [["Rb", "1a", 0, 0, 0], ["Rb", "2d", "1/3", "2/3", 0.3195], ["Na", "2d", "1/3", "2/3", 0.8161], ["Zn", "1b", 0, 0, 0.5], ["F", "3e", 0.5, 0, 0], ["F", "6i", 0.1527, 0.8473, 0.6465]], "relaxed_in": "r²SCAN", "starting_structure": "a calculated one from the Alexandria database"}, "ground_state": {"method": "r²SCAN", "program": "dft", "energy_above_hull_meV_per_atom": 34, "band_gap_eV": 0.0, "magnetic_order": "ferromagnetic"}, "notes_on_the_results": {"notes": ["It is a half-metal in HSE06: the majority spin has a gap of 9.32 eV, with the Fermi level about 1.5 eV above the gap's lower edge.", "In r²SCAN it is a half-metal too.", "The remaining notes are on the crystal's structure and ground state.", "The Zn ions lie on a symmetry axis and, by a rough count from the net moment, may have their d level partly filled. Uniform strains that split it led to no clearly lower state, but no run started from a Jahn–Teller distortion that alternates from ion to ion. So r²SCAN could have missed a gap that needs such a distortion, or an order of the orbitals or charges.", "The ground state's Fermi level lies about 0.2 eV below a gap of about 7.1 eV, with 2 holes between them for every 15 atoms."]}, "run_times": {"this_property": ["HSE06 single point with band energies (15 atoms, 100 k-points, bands at 9 k-points, spin-polarised): 58 s on 16 vCPUs (AMD EPYC)."]}}